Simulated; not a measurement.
{"formula": "Cu5Al", "space_group": "P-62m", "property": "plasma frequency and Fermi velocity", "method": {"name": "r²SCAN", "program": "The DFT code and BoltzTraP2 26.3.1", "known_error": "In our tests on 28 metals, its plasma frequencies missed the measured ones by 13% in the median and were mostly too high, most of all in the magnets Fe and FeSn, at 1.7 and 2.6 times the measured."}, "notes": ["BoltzTraP2 interpolated the bands from 243 irreducible k-points. The sums over the Fermi surface are at 300 K, without spin–orbit coupling. The plasma frequency is Drude's, unscreened. All electrons are taken to have one mean free path λ, which isn't calculated. Correlations that make electrons heavier are left out."], "structure": {"cell": {"a": 4.433, "c": 4.176}, "sites": [["Cu", "2c", "1/3", "2/3", 0], ["Cu", "3g", 0.3351, 0, 0.5], ["Al", "1a", 0, 0, 0]], "relaxed_in": "r²SCAN", "starting_structure": "a calculated one from the Alexandria database"}, "values": {"plasma_frequency_eV": 8.09, "rms_fermi_velocity_1e5_m_per_s": 10.6, "resistivity_times_mean_free_path_1e-16_ohm_m2": 8.14, "lowest_plasma_frequency_eV": 7.7, "highest_plasma_frequency_eV": 8.82, "resistivity_times_mean_free_path_along_best_axis_1e-16_ohm_m2": 6.91, "resistivity_times_mean_free_path_along_worst_axis_1e-16_ohm_m2": 8.93}, "ground_state": {"method": "r²SCAN", "program": "dft", "energy_above_hull_meV_per_atom": 0, "magnetic_order": "none"}, "notes_on_the_results": {"notes": ["The plasma frequency is 7.70 eV in the ab plane and 8.82 along c, with a root mean square of 8.09.", "The resistivity times λ is 8.93 × 10⁻¹⁶ Ω m² in the ab plane and 6.91 along c, with a harmonic mean of 8.14."]}, "run_times": {"this_property": ["r²SCAN single point with band energies, 3 runs (6 atoms, 810 k-points): from 12 s (bands at 96 k-points) to 17 s (bands at 320 k-points) on 4 vCPUs (AMD EPYC), summing to 43 s.", "BoltzTraP2, band interpolation and Boltzmann transport, 2 runs (6 atoms, 4 bands): 8 s (243 irreducible k-points) and 9 s (96 irreducible k-points) on 4 vCPUs (AMD EPYC).", "Together these used 4.0 vCPU-minutes."]}}